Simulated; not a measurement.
{"subject": "Diffusion of Bi along the Σ3 (112)[1-10] symmetric tilt boundary of Cu (fcc)", "series": ["Solutes and the host's own atoms diffusing along the Σ3 (112)[1-10] symmetric tilt boundary of Cu (fcc), in which the moving element changes", "Diffusion of Bi along grain boundaries of Cu (fcc), in which the boundary changes", "Diffusion of Bi along the Σ3 (112)[1-10] symmetric tilt boundary of metals, in which the host changes"], "method": "Plane-wave PAW r²SCAN, at a cutoff of 450 eV, with no spin–orbit coupling, zero-point energy, tunnelling or entropy. The periodic cell has 232 sites and one defect, 8.0 Å from its images. Its size is fixed, as are the atoms at its second boundary, 21.3 Å away. The perfect crystal's cell has 108 sites, and meshes that are about as dense. A learned potential proposed the defect's forms and the hops between them, some of several atoms at once, within about 4.5 Å of the boundary. An optimiser of ours then relaxed on r²SCAN's forces the forms that might be lowest, and the forms and saddles of the lowest routes, aiming at 0.03 eV/Å, on 6 k-points and with a Gaussian smearing of 0.25 eV. Those runs had no spin. It passed by those of the host's hops that the potential, corrected by the case's DFT results, put about 0.3 eV or more under their route's top. Hops in which atoms pass from site to site in a ring round the cell were left out. Each relaxed hop was traced from end to end, in steps that move no atom by more than about 1 Å, so a short one may have no points but its ends and its top. No frequencies were calculated. Each energy is a single point on 21 k-points, with a search for lower electronic states, extrapolated from a smearing of 0.15 eV. There the program solves a few k-points and interpolates to the rest, and the search's trials take a coarser mesh. The other methods are such single points on r²SCAN's deciding structures, on 21 k-points, scaled to their own volume of Cu: PBEsol (360 eV, lengths × 0.9964) and RPBE (360 eV, lengths × 1.0269). Lengths, charges and moments are r²SCAN's. A route is a chain of hops that carries Bi on without end, at least partly along the named direction, and its migration barrier is its highest point over that defect's lowest form. A guest and its vacancy or extra atom travel together, within about half the cell's width, so routes on which they part are left out. Each activation energy counts from the lowest state in its own cell, so where the boundary binds the mover it can have a higher one than the crystal and still carry more. An activation energy adds the cost of forming that defect from the lowest state of Bi in the same cell, with the host's atoms taken from or given to the perfect crystal.", "known_errors": "In random cases without a gap, a second search, twice as hard and on another potential, changed the easiest direction's value by 0.03 eV on average (2% of the mean value), and by over 0.1 eV in 4 of 32, and the other direction's by 0.02 eV on average (1% of the mean value), and by over 0.1 eV in 3 of 32. In tests, mostly of metals' grain boundaries, a new search in a cell of about twice the area changed the easiest direction's value by 0.15 eV on average (8% of the mean value), and by over 0.1 eV in 7 of 12, and the other direction's by 0.13 eV on average (6% of the mean value), and by over 0.1 eV in 3 of 11. One ordered boundary or interface at 0 K isn't a real one, which is more disordered and has many routes.", "lab_check": "This sort missed its lab check, of activation energies in metals. Differences between guests in one metal were off by 0.41 eV, or 148% of their measured size. Differences between metals' self-diffusion were off by 0.50 eV, or 54% of their measured size. Most guests' measurements are of the triple product, which includes segregation, and were compared with the route's top over the guest in the perfect crystal. The median of three of our higher-energy boundaries stood for a polycrystal. Each was taken in its easiest direction, though a real polycrystal needs the harder ones too.", "clean_boundary": {"method": "r²SCAN", "crystal": "fcc", "sigma": 3, "disorientation_deg": 60.0, "energy_J_m2": 0.657, "excess_volume_A": 0.1, "work_of_separation_J_m2": 2.94, "roomiest_hole_radius_A": 1.91, "roomiest_hole_radius_in_the_bulk_A": 1.79, "repeat_in_coincidence_cells": 1, "found_by": "A search of 1,000 trials on interatomic potentials, ranked by the learned PET-MAD, varied the grains' slide, the boundary's number of atoms and its repeat, at the crystal's composition. r²SCAN relaxed the lowest candidates, and this is the lowest of those that ended soundly, or the simplest that ties with it."}, "doubts": ["Some of these results are doubtful; see the notes after them."], "in_the_perfect_crystal": [{"defect": "Bi on a site", "searched": {"PET-MAD": {"starts": 5, "forms": 1}, "r²SCAN": {"forms": 1}}, "forms": [{"form": "A", "Bi": {"neighbours_A": {"Cu": [2.66, 2.66, 2.66, 2.67, 2.67, 2.67, 2.67, 2.67, 2.67, 2.67, 2.67, 2.67]}, "next_atom_beyond_those_A": 3.59, "Voronoi_volume_A3": 13.4, "from_the_nearest_Cu_site_A": 0.0, "Bader_charge_e": 0.14}, "over_the_lowest_form_eV": {"r²SCAN": 0.0}}], "lowest_form_over_the_lowest_state_of_Bi_here_eV": {"r²SCAN": 0.0, "PBEsol": 0.0, "RPBE": 0.0}}, {"defect": "Bi in place of Cu, with one Cu vacancy", "searched": {"PET-MAD": {"starts": 20, "forms": 5, "paths": 9}, "r²SCAN": {"forms": 2, "paths": 2, "further_tops_looked_at": 1}}, "forms": [{"form": "A", "Bi": {"neighbours_A": {"Cu": [2.59, 2.59, 2.59, 2.59, 2.67, 2.67, 2.77, 2.77, 2.78, 2.78, 2.85]}, "next_atom_beyond_those_A": 3.34, "Voronoi_volume_A3": 15.1, "from_the_nearest_Cu_site_A": 0.32, "Bader_charge_e": 0.17}, "emptiest_Cu_site_before_it_was_emptied": {"neighbours_A": {"Cu": [2.53, 2.53, 2.53, 2.53, 2.53, 2.53, 2.53, 2.53, 2.53, 2.53, 2.53, 2.53]}, "next_atom_beyond_those_A": 3.58, "Voronoi_volume_A3": 11.4}, "nearest_atom_to_that_site_now_A": 2.21, "Bi_to_that_A": 2.21, "over_the_lowest_form_eV": {"r²SCAN": 0.0}}, {"form": "B", "Bi": {"neighbours_A": {"Cu": [2.65, 2.66, 2.66, 2.66, 2.66, 2.67, 2.67, 2.68, 2.68, 2.68, 2.68, 2.68]}, "next_atom_beyond_those_A": 3.57, "Voronoi_volume_A3": 13.4, "from_the_nearest_Cu_site_A": 0.03, "Bader_charge_e": 0.15}, "emptiest_Cu_site_before_it_was_emptied": {"neighbours_A": {"Cu": [2.53, 2.53, 2.53, 2.53, 2.53, 2.53, 2.53, 2.53, 2.53, 2.53, 2.53, 2.53]}, "next_atom_beyond_those_A": 3.58, "Voronoi_volume_A3": 11.4}, "nearest_atom_to_that_site_now_A": 2.39, "Bi_to_that_A": 4.35, "over_the_lowest_form_eV": {"r²SCAN": 0.59}}], "lowest_form_over_the_lowest_state_of_Bi_here_eV": {"r²SCAN": 0.55, "PBEsol": 0.64, "RPBE": 0.49}, "main_hops": [{"hop": 1, "between_forms": ["A", "A"], "atoms_that_move_A": [["Bi", 1.89]], "Bi_at_the_top": {"neighbours_A": {"Cu": [2.51, 2.51, 2.51, 2.51, 2.84, 2.84, 2.84, 2.85]}, "next_atom_beyond_those_A": 3.33, "Voronoi_volume_A3": 16.3, "Bader_charge_e": 0.26}, "top_over_its_two_ends_eV": {"r²SCAN": [0.31, 0.31]}, "top_over_the_lowest_form_eV": {"r²SCAN": 0.31}}, {"hop": 2, "between_forms": ["A", "B"], "atoms_that_move_A": [["Cu", 2.38]], "Cu_at_the_top": {"neighbours_A": {"Cu": [2.33, 2.34, 2.35, 2.37]}, "next_atom_beyond_those_A": 2.69, "Voronoi_volume_A3": 14.6, "Bader_charge_e": 0.06}, "top_over_its_two_ends_eV": {"r²SCAN": [0.91, 0.33]}, "top_over_the_lowest_form_eV": {"r²SCAN": 0.91}}], "lowest_route_in_any_direction": {"hops_in_a_repeat": 7, "repeat_A": 2.53, "highest_hop": 2, "migration_barrier_eV": {"r²SCAN": 0.91, "PBEsol": 0.92, "RPBE": 0.78}}}, {"defect": "Bi as an interstitial, or on a site beside an interstitial Cu atom", "not_calculated": "The learned potential put this defect's forms, and any routes that it found, over 1 eV above another's."}], "at_the_boundary": [{"defect": "Bi on a site", "searched": {"PET-MAD": {"starts": 28, "forms": 12}, "r²SCAN": {"forms": 3}}, "forms": [{"form": "A", "Bi": {"height_A": 0.85, "neighbours_A": {"Cu": [2.6, 2.66, 2.66, 2.67, 2.67, 2.7, 2.7, 2.7]}, "next_atom_beyond_those_A": 2.98, "Voronoi_volume_A3": 14.9, "from_the_nearest_Cu_site_A": 0.11, "Bader_charge_e": 0.22}, "over_the_lowest_form_eV": {"r²SCAN": 0.0}}, {"form": "B", "Bi": {"height_A": 1.44, "neighbours_A": {"Cu": [2.64, 2.64, 2.65, 2.65, 2.65, 2.65, 2.76, 2.77, 2.81, 2.86, 2.86, 3.01, 3.01]}, "next_atom_beyond_those_A": 3.45, "Voronoi_volume_A3": 14.4, "from_the_nearest_Cu_site_A": 0.18, "Bader_charge_e": 0.14}, "over_the_lowest_form_eV": {"r²SCAN": 0.09}}], "lowest_form_over_the_lowest_state_of_Bi_here_eV": {"r²SCAN": 0.0, "PBEsol": 0.0, "RPBE": 0.0}}, {"defect": "Bi in place of Cu, with one Cu vacancy", "searched": {"PET-MAD": {"starts": 272, "forms": 214, "paths": 245}, "r²SCAN": {"forms": 15, "paths": 12, "further_tops_looked_at": 7}}, "forms": [{"form": "A", "Bi": {"height_A": 1.69, "neighbours_A": {"Cu": [2.66, 2.66, 2.69, 2.69, 2.73, 2.76, 2.76, 2.9, 2.9, 3.08, 3.09]}, "next_atom_beyond_those_A": 3.33, "Voronoi_volume_A3": 16.8, "from_the_nearest_Cu_site_A": 0.21, "Bader_charge_e": 0.23}, "emptiest_Cu_site_before_it_was_emptied": {"height_A": 2.53, "neighbours_A": {"Cu": [2.41, 2.46, 2.48, 2.5, 2.5, 2.53, 2.53, 2.53, 2.53, 2.58, 2.58]}, "next_atom_beyond_those_A": 3.49, "Voronoi_volume_A3": 11.7}, "nearest_atom_to_that_site_now_A": 1.39, "Bi_to_that_A": 2.65, "host_atoms_well_off_their_sites": 6, "over_the_lowest_form_eV": {"r²SCAN": 0.0}}, {"form": "B", "Bi": {"height_A": 0.49, "neighbours_A": {"Cu": [2.66, 2.66, 2.69, 2.69, 2.73, 2.75, 2.76, 2.89, 2.9, 3.08, 3.09]}, "next_atom_beyond_those_A": 3.33, "Voronoi_volume_A3": 16.7, "from_the_nearest_Cu_site_A": 0.49, "Bader_charge_e": 0.23}, "emptiest_Cu_site_before_it_was_emptied": {"height_A": 0.14, "neighbours_A": {"Cu": [2.41, 2.44, 2.49, 2.49, 2.53, 2.53, 2.54, 2.54, 2.55, 2.55, 2.56]}, "next_atom_beyond_those_A": 3.46, "Voronoi_volume_A3": 11.7}, "nearest_atom_to_that_site_now_A": 2.03, "Bi_to_that_A": 2.03, "over_the_lowest_form_eV": {"r²SCAN": 0.01}}, {"form": "C", "Bi": {"height_A": 0.77, "neighbours_A": {"Cu": [2.53, 2.54, 2.66, 2.68, 2.72, 2.78, 2.78, 2.83, 2.88, 2.9]}, "next_atom_beyond_those_A": 3.22, "Voronoi_volume_A3": 16.0, "from_the_nearest_Cu_site_A": 0.44, "Bader_charge_e": 0.2}, "emptiest_Cu_site_before_it_was_emptied": {"height_A": 0.92, "neighbours_A": {"Cu": [2.42, 2.42, 2.45, 2.45, 2.45, 2.45, 2.49, 2.49, 2.52, 2.53, 2.53, 2.93]}, "next_atom_beyond_those_A": 3.57, "Voronoi_volume_A3": 11.0}, "nearest_atom_to_that_site_now_A": 2.01, "Bi_to_that_A": 2.01, "over_the_lowest_form_eV": {"r²SCAN": 0.33}}, {"form": "D", "Bi": {"height_A": 0.92, "neighbours_A": {"Cu": [2.57, 2.6, 2.64, 2.74, 2.79, 2.81, 2.83, 2.86, 2.92, 3.05, 3.05, 3.15, 3.16]}, "next_atom_beyond_those_A": 3.41, "Voronoi_volume_A3": 16.6, "from_the_nearest_Cu_site_A": 0.36, "Bader_charge_e": 0.24}, "emptiest_Cu_site_before_it_was_emptied": {"height_A": 0.87, "neighbours_A": {"Cu": [2.44, 2.45, 2.45, 2.5, 2.5, 2.53, 2.53, 2.56, 2.71, 2.71, 2.79, 2.79]}, "next_atom_beyond_those_A": 3.19, "Voronoi_volume_A3": 12.0}, "nearest_atom_to_that_site_now_A": 2.18, "Bi_to_that_A": 2.19, "over_the_lowest_form_eV": {"r²SCAN": 0.38}}, {"form": "E", "Bi": {"height_A": 0.93, "neighbours_A": {"Cu": [2.61, 2.64, 2.66, 2.71, 2.71, 2.73, 2.78, 2.85, 2.87, 2.97, 2.97, 2.98, 3.11]}, "next_atom_beyond_those_A": 3.51, "Voronoi_volume_A3": 15.2, "from_the_nearest_Cu_site_A": 0.24, "Bader_charge_e": 0.18}, "emptiest_Cu_site_before_it_was_emptied": {"height_A": 0.14, "neighbours_A": {"Cu": [2.41, 2.44, 2.49, 2.49, 2.53, 2.53, 2.54, 2.54, 2.55, 2.55, 2.56]}, "next_atom_beyond_those_A": 3.46, "Voronoi_volume_A3": 11.7}, "nearest_atom_to_that_site_now_A": 2.01, "Bi_to_that_A": 3.55, "over_the_lowest_form_eV": {"r²SCAN": 0.71}}, {"form": "F", "Bi": {"height_A": 1.87, "neighbours_A": {"Cu": [2.56, 2.64, 2.66, 2.67, 2.71, 2.71, 2.71, 2.73, 2.86, 3.11, 3.13, 3.23]}, "next_atom_beyond_those_A": 3.27, "Voronoi_volume_A3": 15.7, "from_the_nearest_Cu_site_A": 0.81, "Bader_charge_e": 0.2}, "emptiest_Cu_site_before_it_was_emptied": {"height_A": 0.92, "neighbours_A": {"Cu": [2.42, 2.42, 2.45, 2.45, 2.45, 2.45, 2.49, 2.49, 2.52, 2.53, 2.53, 2.93]}, "next_atom_beyond_those_A": 3.57, "Voronoi_volume_A3": 11.0}, "nearest_atom_to_that_site_now_A": 1.95, "Bi_to_that_A": 3.23, "host_atoms_well_off_their_sites": 6, "over_the_lowest_form_eV": {"r²SCAN": 0.85}}], "lowest_form_over_the_lowest_state_of_Bi_here_eV": {"r²SCAN": 0.13, "PBEsol": 0.21, "RPBE": 0.13}, "main_hops": [{"hop": 1, "between_forms": ["D", "D"], "atoms_that_move_A": [["Bi", 1.85]], "Bi_at_the_top": {"height_A": 0.82, "neighbours_A": {"Cu": [2.49, 2.53, 2.74, 2.75, 2.75, 2.79, 2.86, 2.87]}, "next_atom_beyond_those_A": 3.29, "Voronoi_volume_A3": 17.7, "Bader_charge_e": 0.29}, "top_over_its_two_ends_eV": {"r²SCAN": [0.19, 0.19]}, "top_over_the_lowest_form_eV": {"r²SCAN": 0.58}}, {"hop": 2, "between_forms": ["D", "E"], "atoms_that_move_A": [["Cu", 1.8]], "Cu_at_the_top": {"height_A": 0.28, "neighbours_A": {"Cu": [2.41, 2.44, 2.56, 2.57, 2.6, 2.6, 2.68], "Bi": [2.83]}, "next_atom_beyond_those_A": 3.08, "Voronoi_volume_A3": 15.2, "Bader_charge_e": 0.06}, "top_over_its_two_ends_eV": {"r²SCAN": [0.35, 0.03]}, "top_over_the_lowest_form_eV": {"r²SCAN": 0.73}}, {"hop": 3, "between_forms": ["B", "E"], "atoms_that_move_A": [["Cu", 2.6], ["Cu", 0.95]], "Cu_at_the_top": {"height_A": 0.42, "neighbours_A": {"Cu": [2.3, 2.36, 2.45, 2.52, 2.53, 2.62, 2.64, 2.91], "Bi": [2.75]}, "next_atom_beyond_those_A": 2.92, "Voronoi_volume_A3": 13.4, "Bader_charge_e": 0.01}, "top_over_its_two_ends_eV": {"r²SCAN": [0.81, 0.11]}, "top_over_the_lowest_form_eV": {"r²SCAN": 0.81}}, {"hop": 4, "between_forms": ["one that isn't listed", "one that isn't listed"], "atoms_that_move_A": [["Cu", 2.57], ["Bi", 1.61]], "Bi_at_the_top": {"height_A": 0.19, "neighbours_A": {"Cu": [2.61, 2.63, 2.63, 2.66, 2.68, 2.71, 2.72, 2.72, 2.72, 2.73, 2.84]}, "next_atom_beyond_those_A": 3.37, "Voronoi_volume_A3": 14.6, "Bader_charge_e": 0.16}, "top_over_the_lowest_form_eV": {"r²SCAN": 1.2}}, {"hop": 5, "between_forms": ["B", "one that isn't listed"], "atoms_that_move_A": [["Cu", 2.62], ["Bi", 1.64]], "Bi_at_the_top": {"height_A": 0.04, "neighbours_A": {"Cu": [2.57, 2.68, 2.68, 2.69, 2.7, 2.71, 2.73, 2.75, 2.8, 2.87]}, "next_atom_beyond_those_A": 3.2, "Voronoi_volume_A3": 15.5, "Bader_charge_e": 0.18}, "top_over_the_lowest_form_eV": {"r²SCAN": 1.24}}, {"hop": 6, "between_forms": ["one that isn't listed", "one that isn't listed"], "atoms_that_move_A": [["Cu", 2.8], ["Cu", 1.45], ["Cu", 1.26]], "Cu_at_the_top": {"height_A": 0.02, "neighbours_A": {"Cu": [2.33, 2.38, 2.44, 2.46, 2.55, 2.64, 2.68, 2.7], "Bi": [2.64]}, "next_atom_beyond_those_A": 3.11, "Voronoi_volume_A3": 13.6, "Bader_charge_e": -0.0}, "top_over_the_lowest_form_eV": {"r²SCAN": 1.24}}, {"hop": 7, "between_forms": ["C", "F"], "atoms_that_move_A": [["Cu", 3.34], ["Bi", 1.85]], "Bi_at_the_top": {"height_A": 0.31, "neighbours_A": {"Cu": [2.55, 2.63, 2.66, 2.66, 2.67, 2.69, 2.71, 2.73, 2.79, 2.8, 2.84, 3.03]}, "next_atom_beyond_those_A": 3.53, "Voronoi_volume_A3": 14.4, "Bader_charge_e": 0.09}, "top_over_its_two_ends_eV": {"r²SCAN": [0.99, 0.47]}, "top_over_the_lowest_form_eV": {"r²SCAN": 1.33}}], "lowest_route_along_[1-10]": {"hops_in_a_repeat": 5, "repeat_A": {"[1-10]": 2.53, "[11-1]": 0.0}, "highest_hop": 3, "migration_barrier_eV": {"r²SCAN": 0.81, "PBEsol": 0.85, "RPBE": 0.69}}, "lowest_route_along_[11-1]": {"highest_hop": 7, "migration_barrier_eV": {"r²SCAN": 1.33, "PBEsol": 1.39, "RPBE": 1.17}}}, {"defect": "Bi as an interstitial, or on a site beside an interstitial Cu atom", "searched": {"PET-MAD": {"starts": 193, "forms": 64, "paths": 545}, "r²SCAN": {"forms": 16, "paths": 9, "further_tops_looked_at": 30}}, "forms": [{"form": "A", "Bi": {"height_A": 0.72, "neighbours_A": {"Cu": [2.61, 2.67, 2.68, 2.69, 2.7, 2.71, 2.71, 2.73, 2.88, 2.98, 3.18, 3.24]}, "next_atom_beyond_those_A": 3.32, "Voronoi_volume_A3": 15.5, "from_the_nearest_Cu_site_A": 0.16, "Bader_charge_e": 0.23}, "Cu_atom_farthest_off_a_site": {"height_A": 0.12, "neighbours_A": {"Cu": [2.23, 2.24, 2.35, 2.36, 2.37, 2.47, 2.48, 2.51, 2.68, 2.85]}, "next_atom_beyond_those_A": 3.36, "Voronoi_volume_A3": 11.1, "from_the_nearest_Cu_site_A": 1.3}, "Bi_to_that_A": 3.5, "host_atoms_well_off_their_sites": 2, "over_the_lowest_form_eV": {"r²SCAN": 0.0}}, {"form": "B", "Bi": {"height_A": 0.12, "neighbours_A": {"Cu": [2.63, 2.67, 2.68, 2.68, 2.69, 2.72, 2.72, 2.73, 2.75, 2.78]}, "next_atom_beyond_those_A": 3.12, "Voronoi_volume_A3": 15.4, "from_the_nearest_Cu_site_A": 0.44, "Bader_charge_e": 0.16}, "Cu_atom_farthest_off_a_site": {"height_A": 0.13, "neighbours_A": {"Cu": [2.23, 2.23, 2.34, 2.35, 2.36, 2.48, 2.49, 2.5, 2.72, 2.83]}, "next_atom_beyond_those_A": 3.33, "Voronoi_volume_A3": 11.2, "from_the_nearest_Cu_site_A": 1.33}, "Bi_to_that_A": 3.82, "host_atoms_well_off_their_sites": 3, "over_the_lowest_form_eV": {"r²SCAN": 0.07}}, {"form": "C", "Bi": {"height_A": 1.06, "neighbours_A": {"Cu": [2.62, 2.68, 2.68, 2.68, 2.69, 2.72, 2.72, 2.73, 2.75, 2.78]}, "next_atom_beyond_those_A": 3.12, "Voronoi_volume_A3": 15.4, "from_the_nearest_Cu_site_A": 0.3, "Bader_charge_e": 0.16}, "Cu_atom_farthest_off_a_site": {"height_A": 1.06, "neighbours_A": {"Cu": [2.23, 2.23, 2.34, 2.35, 2.37, 2.48, 2.49, 2.5, 2.72, 2.82]}, "next_atom_beyond_those_A": 3.33, "Voronoi_volume_A3": 11.2, "from_the_nearest_Cu_site_A": 1.59}, "Bi_to_that_A": 3.81, "host_atoms_well_off_their_sites": 6, "over_the_lowest_form_eV": {"r²SCAN": 0.08}}, {"form": "D", "Bi": {"height_A": 0.06, "neighbours_A": {"Cu": [2.6, 2.65, 2.65, 2.66, 2.68, 2.7, 2.71, 2.71, 2.77, 2.81, 2.92, 3.1]}, "next_atom_beyond_those_A": 3.48, "Voronoi_volume_A3": 14.8, "from_the_nearest_Cu_site_A": 0.58, "Bader_charge_e": 0.21}, "Cu_atom_farthest_off_a_site": {"height_A": 1.09, "neighbours_A": {"Cu": [2.21, 2.3, 2.31, 2.4, 2.47, 2.52, 2.56, 2.7, 2.76], "Bi": [2.7]}, "next_atom_beyond_those_A": 3.37, "Voronoi_volume_A3": 11.8, "from_the_nearest_Cu_site_A": 1.46}, "Bi_to_that_A": 2.7, "host_atoms_well_off_their_sites": 5, "over_the_lowest_form_eV": {"r²SCAN": 0.49}}, {"form": "E", "Bi": {"height_A": 1.27, "neighbours_A": {"Cu": [2.5, 2.51, 2.53, 2.53, 2.59]}, "next_atom_beyond_those_A": 2.98, "Voronoi_volume_A3": 15.7, "from_the_nearest_Cu_site_A": 1.33, "Bader_charge_e": 0.31}, "host_atoms_well_off_their_sites": 4, "over_the_lowest_form_eV": {"r²SCAN": 0.81}}, {"form": "F", "Bi": {"height_A": 0.5, "neighbours_A": {"Cu": [2.42, 2.56, 2.57, 2.59, 2.6, 2.65, 2.72, 2.72, 2.96, 2.98, 3.09]}, "next_atom_beyond_those_A": 3.29, "Voronoi_volume_A3": 14.3, "from_the_nearest_Cu_site_A": 1.23, "Bader_charge_e": 0.12}, "host_atoms_well_off_their_sites": 3, "over_the_lowest_form_eV": {"r²SCAN": 1.39}}], "lowest_form_over_the_lowest_state_of_Bi_here_eV": {"r²SCAN": 0.86, "PBEsol": 0.92, "RPBE": 0.77}, "main_hops": [{"hop": 1, "between_forms": ["A", "E"], "atoms_that_move_A": [["Cu", 2.42], ["Cu", 1.53], ["Bi", 1.36]], "Bi_at_the_top": {"height_A": 1.21, "neighbours_A": {"Cu": [2.5, 2.51, 2.53, 2.59, 2.63]}, "next_atom_beyond_those_A": 2.92, "Voronoi_volume_A3": 15.6, "Bader_charge_e": 0.29}, "top_over_its_two_ends_eV": {"r²SCAN": [0.82, 0.01]}, "top_over_the_lowest_form_eV": {"r²SCAN": 0.82}}, {"hop": 2, "between_forms": ["one that isn't listed", "F"], "atoms_that_move_A": [["Cu", 2.96], ["Bi", 1.97]], "Bi_at_the_top": {"height_A": 0.5, "neighbours_A": {"Cu": [2.42, 2.56, 2.57, 2.59, 2.6, 2.65, 2.72, 2.72, 2.96, 2.98, 3.09]}, "next_atom_beyond_those_A": 3.29, "Voronoi_volume_A3": 14.3, "Bader_charge_e": 0.12}, "top": "Its higher end, as no barrier was found between the two.", "top_over_the_lowest_form_eV": {"r²SCAN": 1.38}}, {"hop": 3, "between_forms": ["one that isn't listed", "one that isn't listed"], "atoms_that_move_A": [["Cu", 1.78], ["Bi", 1.55], ["Cu", 0.87]], "Bi_at_the_top": {"height_A": 1.05, "neighbours_A": {"Cu": [2.41, 2.44, 2.56, 2.6, 2.61, 2.67, 2.71, 2.77, 2.8, 2.88]}, "next_atom_beyond_those_A": 3.33, "Voronoi_volume_A3": 14.1, "Bader_charge_e": 0.14}, "top": "Its higher end, as no barrier was found between the two.", "top_over_the_lowest_form_eV": {"r²SCAN": 1.41}}, {"hop": 4, "between_forms": ["F", "D"], "atoms_that_move_A": [["Cu", 2.29], ["Bi", 2.22], ["Cu", 1.42], ["Cu", 0.82]], "Bi_at_the_top": {"height_A": 0.27, "neighbours_A": {"Cu": [2.42, 2.46, 2.57, 2.59, 2.6, 2.67, 2.68, 2.73, 2.77, 3.02]}, "next_atom_beyond_those_A": 3.37, "Voronoi_volume_A3": 14.1, "Bader_charge_e": 0.13}, "top_over_its_two_ends_eV": {"r²SCAN": [0.03, 0.93]}, "top_over_the_lowest_form_eV": {"r²SCAN": 1.41}}, {"hop": 5, "between_forms": ["one that isn't listed", "one that isn't listed"], "atoms_that_move_A": [["Cu", 2.06], ["Bi", 1.75], ["Cu", 1.2], ["Cu", 1.06]], "Bi_at_the_top": {"height_A": 0.86, "neighbours_A": {"Cu": [2.43, 2.45, 2.57, 2.59, 2.63, 2.68, 2.68, 2.69]}, "next_atom_beyond_those_A": 2.97, "Voronoi_volume_A3": 14.5, "Bader_charge_e": 0.18}, "top_over_the_lowest_form_eV": {"r²SCAN": 1.43}}], "lowest_route_along_[1-10]": {"highest_hop": 1, "migration_barrier_eV": {"r²SCAN": 0.82, "PBEsol": 0.86, "RPBE": 0.7}}, "lowest_route_along_[11-1]": {"highest_hop": 5, "migration_barrier_eV": {"r²SCAN": 1.43, "PBEsol": 1.49, "RPBE": 1.27}}}], "result": {"in the perfect crystal": {"carried_in_r²SCAN_by": "Bi in place of Cu, with one Cu vacancy", "activation_energy_eV": {"r²SCAN": 1.46, "PBEsol": 1.56, "RPBE": 1.26}}, "along [1-10]": {"carried_in_r²SCAN_by": "Bi in place of Cu, with one Cu vacancy", "activation_energy_eV": {"r²SCAN": 0.95, "PBEsol": 1.07, "RPBE": 0.82}}, "along [11-1]": {"carried_in_r²SCAN_by": "Bi in place of Cu, with one Cu vacancy", "activation_energy_eV": {"r²SCAN": 1.46, "PBEsol": 1.6, "RPBE": 1.3}}, "segregation_energy_eV_negative_if_bound": {"r²SCAN": -0.66, "PBEsol": -0.66, "RPBE": -0.58}, "easiest_top_over_the_lowest_state_in_the_perfect_crystal_eV": {"r²SCAN": 0.28, "PBEsol": 0.41, "RPBE": 0.24}, "easiest_direction_less_the_perfect_crystal_eV": {"r²SCAN": -0.51, "PBEsol": -0.49, "RPBE": -0.44}, "agreement": "The methods agree on the sign. In r²SCAN, PBEsol and RPBE the activation energy is lower along the boundary. They span 0.07 eV, or 14% of the largest.", "with_the_segregation_energy_counted": {"about": "That difference plus the segregation energy is the change in the activation energy of the flux of Bi, while it's dilute and in equilibrium with the perfect crystal. A strongly bound one soon fills its sites, and then gains less.", "easiest_direction_less_the_perfect_crystal_eV": {"r²SCAN": -1.18, "PBEsol": -1.16, "RPBE": -1.02}, "agreement": "The methods agree on the sign. In r²SCAN, PBEsol and RPBE that flux has a lower activation energy along the boundary. They span 0.16 eV, or 14% of the largest."}, "log10_rates": {"about": "The common logarithm of (kT/h) exp(−E/kT), per second, with that activation energy as E. The prefactor is assumed, and entropies and correlation are left out, so it may be off by a few powers of ten.", "at_100_C": {"easiest direction": {"r²SCAN": 0.1, "PBEsol": -1.6, "RPBE": 1.8, "spread": 3.4}, "perfect crystal": {"r²SCAN": -6.8, "PBEsol": -8.2, "RPBE": -4.1, "spread": 4.1}}, "at_400_C": {"easiest direction": {"r²SCAN": 6.0, "PBEsol": 5.1, "RPBE": 7.0, "spread": 1.9}, "perfect crystal": {"r²SCAN": 2.2, "PBEsol": 1.5, "RPBE": 3.7, "spread": 2.2}}}}, "structures": {"of": "Bi in place of Cu, with one Cu vacancy, at the boundary, relaxed in r²SCAN", "cell_A": [[5.0567, 6.1932, 0.0], [-5.0567, 6.1932, 0.0], [0.0, 0.0, 42.5377]], "boundary_at_z_A": 21.27, "symbols": "Cu Cu Cu Cu Cu Cu Cu Cu Cu Cu Cu Cu Cu Cu Cu Cu Cu Cu Cu Cu Cu Cu Cu Cu Cu Cu Cu Cu Cu Cu Cu Cu Cu Cu Cu Cu Cu Cu Cu Cu Cu Cu Cu Cu Cu Cu Cu Cu Cu Cu Cu Cu Cu Cu Cu Cu Cu Cu Cu Cu Cu Cu Cu Cu Cu Cu Cu Cu Cu Cu Cu Cu Cu Cu Cu Cu Cu Cu Cu Cu Cu Cu Cu Cu Cu Cu Cu Cu Cu Cu Cu Cu Cu Cu Cu Cu Cu Cu Cu Cu Cu Cu Cu Cu Cu Cu Cu Cu Cu Cu Cu Cu Cu Cu Cu Cu Cu Cu Cu Cu Cu Cu Cu Cu Cu Cu Cu Cu Cu Cu Cu Cu Cu Cu Cu Cu Cu Cu Cu Cu Cu Cu Cu Cu Cu Cu Cu Cu Cu Cu Cu Cu Cu Cu Cu Cu Cu Cu Cu Cu Cu Cu Cu Cu Cu Cu Cu Cu Cu Cu Cu Cu Cu Cu Cu Cu Cu Cu Cu Cu Cu Cu Cu Cu Cu Cu Cu Cu Cu Cu Cu Cu Cu Cu Cu Cu Cu Cu Cu Cu Cu Cu Cu Cu Cu Cu Cu Cu Cu Cu Cu Cu Cu Cu Cu Cu Cu Cu Cu Cu Cu Cu Cu Cu Cu Cu Cu Cu Cu Cu Bi", "lowest_form_A": [[-1.26, 10.34, 0.87], [-2.53, 6.25, 0.92], [-2.53, 9.82, 40.98], [-1.26, 11.95, 41.42], [-1.26, 8.12, 42.4], [1.26, 4.15, 0.87], [0.0, 0.06, 0.92], [0.0, 3.63, 40.98], [1.26, 5.76, 41.42], [1.26, 1.93, 42.4], [1.26, 10.34, 0.87], [0.0, 6.25, 0.92], [0.0, 9.82, 40.98], [1.26, 11.95, 41.42], [1.26, 8.12, 42.4], [3.79, 10.34, 0.87], [2.53, 6.25, 0.92], [2.53, 9.82, 40.98], [3.79, 11.95, 41.42], [3.79, 8.12, 42.4], [-2.53, 8.51, 2.02], [-1.26, 6.56, 2.95], [-2.53, 10.67, 3.24], [-1.26, 8.69, 4.2], [-2.53, 6.63, 5.01], [-1.26, 10.76, 5.55], [-2.53, 8.72, 6.38], [-1.26, 6.64, 7.14], [-2.53, 10.77, 7.78], [-1.26, 8.71, 8.56], [-2.53, 6.64, 9.29], [-1.27, 10.77, 9.99], [-2.53, 8.71, 10.75], [-1.26, 6.64, 11.46], [-2.53, 10.76, 12.19], [-1.26, 8.7, 12.93], [-2.53, 6.63, 13.61], [-1.27, 10.76, 14.39], [-2.53, 8.7, 15.1], [-1.26, 6.62, 15.77], [-2.53, 10.76, 16.64], [-1.23, 8.69, 17.23], [-2.53, 6.48, 17.85], [-1.27, 6.01, 19.92], [-1.2, 10.15, 21.28], [-1.26, 8.03, 22.61], [-2.53, 12.18, 21.99], [-2.53, 10.08, 23.4], [-1.27, 12.15, 24.13], [-2.53, 8.01, 24.81], [-1.26, 10.06, 25.58], [-2.53, 12.12, 26.29], [-1.26, 7.98, 27.0], [-2.53, 10.03, 27.75], [-1.27, 12.09, 28.47], [-2.53, 7.95, 29.19], [-1.26, 10.01, 29.92], [-2.53, 12.06, 30.64], [-1.26, 7.92, 31.36], [-2.53, 9.98, 32.1], [-1.26, 12.03, 32.82], [-2.53, 7.89, 33.54], [-1.26, 9.95, 34.28], [-2.53, 12.0, 35.0], [-1.26, 7.87, 35.71], [-2.53, 9.92, 36.48], [-1.26, 11.97, 37.16], [-2.53, 7.84, 37.87], [-1.26, 9.89, 38.7], [-2.53, 11.93, 39.31], [-1.26, 7.81, 40.02], [0.0, 2.32, 2.02], [1.27, 0.37, 2.95], [0.0, 4.47, 3.24], [1.27, 2.5, 4.2], [0.0, 0.44, 5.01], [1.27, 4.57, 5.55], [0.0, 2.52, 6.38], [1.27, 0.45, 7.14], [0.0, 4.58, 7.78], [1.27, 2.52, 8.56], [-0.0, 0.45, 9.29], [1.27, 4.58, 9.99], [-0.0, 2.51, 10.74], [1.26, 0.44, 11.46], [0.0, 4.57, 12.18], [1.26, 2.51, 12.93], [-0.02, 0.44, 13.63], [1.26, 4.57, 14.39], [-0.03, 2.5, 15.11], [1.25, 0.42, 15.77], [-0.02, 4.57, 16.55], [1.22, 2.5, 17.23], [-0.02, 0.41, 17.95], [-0.01, 4.06, 18.95], [-0.08, 1.89, 20.31], [1.26, -0.18, 19.92], [1.19, 3.95, 21.28], [1.25, 1.84, 22.61], [-0.01, 5.99, 22.0], [-0.02, 3.89, 23.41], [1.26, 5.95, 24.13], [-0.01, 1.82, 24.81], [1.26, 3.87, 25.58], [-0.0, 5.92, 26.3], [1.26, 1.79, 27.0], [-0.0, 3.84, 27.75], [1.26, 5.9, 28.47], [-0.0, 1.76, 29.19], [1.26, 3.81, 29.92], [0.0, 5.87, 30.65], [1.26, 1.73, 31.36], [0.0, 3.78, 32.1], [1.26, 5.84, 32.82], [0.0, 1.7, 33.54], [1.26, 3.75, 34.28], [0.0, 5.81, 35.0], [1.26, 1.67, 35.71], [0.0, 3.72, 36.48], [1.26, 5.78, 37.16], [0.0, 1.65, 37.87], [1.26, 3.69, 38.7], [0.0, 5.74, 39.31], [1.26, 1.62, 40.02], [0.0, 8.51, 2.02], [1.27, 6.56, 2.95], [0.0, 10.67, 3.24], [1.27, 8.69, 4.2], [0.0, 6.63, 5.01], [1.27, 10.76, 5.55], [0.0, 8.72, 6.38], [1.26, 6.64, 7.13], [-0.0, 10.77, 7.78], [1.26, 8.71, 8.56], [0.0, 6.64, 9.29], [1.26, 10.77, 9.98], [0.0, 8.7, 10.74], [1.27, 6.64, 11.46], [-0.01, 10.76, 12.18], [1.27, 8.7, 12.92], [0.01, 6.63, 13.63], [1.26, 10.76, 14.34], [0.02, 8.7, 15.11], [1.27, 6.63, 15.83], [0.01, 10.76, 16.55], [1.26, 8.72, 17.41], [0.01, 6.6, 17.95], [-0.01, 10.26, 18.95], [0.08, 8.09, 20.31], [1.28, 5.96, 19.9], [1.28, 10.1, 21.18], [1.27, 8.05, 22.57], [0.0, 12.19, 22.0], [0.02, 10.08, 23.41], [1.26, 12.15, 24.14], [0.01, 8.01, 24.81], [1.27, 10.06, 25.58], [-0.0, 12.12, 26.3], [1.27, 7.98, 27.0], [0.0, 10.03, 27.75], [1.26, 12.09, 28.47], [0.0, 7.95, 29.19], [1.26, 10.01, 29.92], [-0.0, 12.06, 30.64], [1.26, 7.92, 31.37], [-0.0, 9.98, 32.1], [1.26, 12.03, 32.82], [0.0, 7.89, 33.54], [1.26, 9.95, 34.28], [0.0, 12.0, 35.0], [1.26, 7.87, 35.71], [0.0, 9.92, 36.48], [1.26, 11.97, 37.16], [0.0, 7.84, 37.87], [1.26, 9.89, 38.7], [0.0, 11.93, 39.31], [1.26, 7.81, 40.02], [2.53, 8.51, 2.02], [3.8, 6.56, 2.95], [2.53, 10.67, 3.24], [3.8, 8.69, 4.2], [2.53, 6.63, 5.01], [3.8, 10.76, 5.55], [2.53, 8.72, 6.38], [3.79, 6.64, 7.13], [2.53, 10.77, 7.78], [3.79, 8.71, 8.56], [2.53, 6.64, 9.29], [3.8, 10.77, 9.98], [2.53, 8.7, 10.73], [3.79, 6.64, 11.46], [2.53, 10.76, 12.16], [3.78, 8.7, 12.92], [2.53, 6.63, 13.64], [3.79, 10.76, 14.34], [2.52, 8.68, 15.13], [3.78, 6.63, 15.82], [2.52, 10.7, 16.5], [3.79, 8.72, 17.41], [2.52, 6.68, 17.96], [2.52, 10.28, 18.94], [2.52, 8.1, 20.18], [3.77, 5.96, 19.9], [3.77, 10.1, 21.18], [3.78, 8.05, 22.57], [2.52, 12.15, 22.02], [2.52, 10.08, 23.4], [3.79, 12.15, 24.14], [2.53, 8.01, 24.8], [3.78, 10.06, 25.58], [2.53, 12.12, 26.3], [3.79, 7.98, 27.0], [2.53, 10.04, 27.75], [3.79, 12.09, 28.47], [2.53, 7.95, 29.19], [3.79, 10.01, 29.92], [2.53, 12.06, 30.65], [3.79, 7.92, 31.37], [2.53, 9.98, 32.1], [3.79, 12.03, 32.82], [2.53, 7.89, 33.54], [3.79, 9.95, 34.28], [2.53, 12.0, 35.0], [3.79, 7.87, 35.71], [2.53, 9.92, 36.48], [3.79, 11.97, 37.16], [2.53, 7.84, 37.87], [3.79, 9.89, 38.7], [2.53, 11.94, 39.31], [3.79, 7.81, 40.02], [-2.53, 8.6, 19.58]], "top_of_the_easiest_route_A": [[-1.26, 10.34, 0.87], [-2.53, 6.25, 0.92], [-2.53, 9.82, 40.98], [-1.26, 11.95, 41.42], [-1.26, 8.12, 42.4], [1.26, 4.15, 0.87], [0.0, 0.06, 0.92], [0.0, 3.63, 40.98], [1.26, 5.76, 41.42], [1.26, 1.93, 42.4], [1.26, 10.34, 0.87], [0.0, 6.25, 0.92], [0.0, 9.82, 40.98], [1.26, 11.95, 41.42], [1.26, 8.12, 42.4], [3.79, 10.34, 0.87], [2.53, 6.25, 0.92], [2.53, 9.82, 40.98], [3.79, 11.95, 41.42], [3.79, 8.12, 42.4], [-2.53, 8.51, 2.02], [-1.26, 6.55, 2.94], [-2.52, 10.66, 3.24], [-1.26, 8.68, 4.2], [-2.52, 6.62, 5.01], [-1.26, 10.74, 5.55], [-2.52, 8.7, 6.37], [-1.26, 6.62, 7.13], [-2.53, 10.75, 7.78], [-1.26, 8.69, 8.55], [-2.53, 6.62, 9.29], [-1.26, 10.74, 9.98], [-2.53, 8.68, 10.73], [-1.26, 6.61, 11.46], [-2.53, 10.73, 12.17], [-1.26, 8.67, 12.91], [-2.52, 6.6, 13.63], [-1.27, 10.72, 14.35], [-2.53, 8.66, 15.1], [-1.25, 6.59, 15.8], [-2.54, 10.72, 16.55], [-1.26, 8.64, 17.27], [-2.53, 6.57, 17.94], [-2.56, 8.6, 19.42], [-1.25, 6.41, 20.06], [-1.22, 10.72, 18.66], [-2.52, 12.35, 22.21], [-2.65, 10.19, 23.41], [-1.25, 12.15, 24.21], [-2.56, 8.02, 24.82], [-1.29, 10.06, 25.57], [-2.54, 12.11, 26.33], [-1.27, 7.98, 27.01], [-2.54, 10.03, 27.76], [-1.27, 12.08, 28.48], [-2.54, 7.95, 29.19], [-1.27, 10.0, 29.93], [-2.54, 12.05, 30.65], [-1.27, 7.92, 31.37], [-2.54, 9.97, 32.11], [-1.27, 12.02, 32.83], [-2.53, 7.89, 33.54], [-1.27, 9.94, 34.29], [-2.53, 12.0, 35.0], [-1.27, 7.86, 35.71], [-2.53, 9.91, 36.48], [-1.27, 11.97, 37.17], [-2.53, 7.84, 37.87], [-1.26, 9.89, 38.7], [-2.53, 11.93, 39.32], [-1.26, 7.81, 40.02], [0.0, 2.32, 2.02], [1.27, 0.36, 2.94], [0.0, 4.47, 3.24], [1.27, 2.49, 4.2], [0.0, 0.42, 5.01], [1.27, 4.55, 5.54], [0.0, 2.5, 6.37], [1.27, 0.43, 7.13], [0.0, 4.56, 7.78], [1.27, 2.5, 8.55], [0.0, 0.42, 9.28], [1.26, 4.55, 9.98], [0.0, 2.48, 10.73], [1.26, 0.42, 11.46], [0.0, 4.54, 12.17], [1.26, 2.48, 12.91], [-0.0, 0.41, 13.63], [1.26, 4.53, 14.36], [-0.01, 2.47, 15.09], [1.26, 0.4, 15.79], [0.01, 4.52, 16.55], [1.25, 2.47, 17.27], [0.0, 0.39, 17.95], [1.27, 4.51, 18.85], [-0.07, 2.44, 19.42], [1.23, 0.38, 20.1], [2.96, 4.34, 20.85], [1.01, 2.88, 21.5], [0.12, 5.72, 22.03], [-0.06, 3.85, 23.48], [1.21, 5.98, 24.21], [0.0, 1.8, 24.8], [1.24, 3.86, 25.6], [-0.03, 5.92, 26.33], [1.25, 1.78, 27.01], [-0.02, 3.83, 27.77], [1.25, 5.89, 28.49], [-0.01, 1.75, 29.19], [1.25, 3.8, 29.94], [-0.01, 5.86, 30.66], [1.25, 1.72, 31.37], [-0.01, 3.78, 32.11], [1.26, 5.83, 32.83], [-0.01, 1.69, 33.54], [1.26, 3.75, 34.29], [-0.0, 5.8, 35.0], [1.26, 1.67, 35.71], [-0.0, 3.72, 36.48], [1.26, 5.77, 37.17], [-0.0, 1.64, 37.87], [1.26, 3.69, 38.7], [0.0, 5.74, 39.32], [1.26, 1.62, 40.02], [0.0, 8.51, 2.02], [1.27, 6.55, 2.94], [0.0, 10.66, 3.24], [1.27, 8.68, 4.2], [0.0, 6.62, 5.01], [1.27, 10.74, 5.55], [0.0, 8.7, 6.37], [1.27, 6.62, 7.13], [0.0, 10.75, 7.78], [1.27, 8.69, 8.55], [0.0, 6.62, 9.29], [1.26, 10.74, 9.98], [0.0, 8.68, 10.73], [1.27, 6.61, 11.45], [-0.0, 10.73, 12.17], [1.26, 8.67, 12.9], [0.0, 6.6, 13.63], [1.26, 10.73, 14.34], [0.0, 8.66, 15.09], [1.27, 6.6, 15.82], [0.01, 10.72, 16.51], [1.25, 8.65, 17.3], [0.02, 6.57, 17.99], [1.27, 10.72, 18.7], [-0.03, 8.66, 19.52], [1.3, 6.62, 20.15], [1.16, 10.23, 21.09], [1.28, 8.12, 22.43], [-0.02, 12.17, 22.08], [0.02, 10.13, 23.41], [1.27, 12.14, 24.18], [-0.01, 8.03, 24.81], [1.26, 10.04, 25.58], [-0.0, 12.11, 26.33], [1.26, 7.97, 27.0], [-0.01, 10.02, 27.75], [1.25, 12.08, 28.49], [-0.01, 7.94, 29.19], [1.25, 10.0, 29.93], [-0.01, 12.06, 30.66], [1.26, 7.92, 31.37], [-0.01, 9.97, 32.11], [1.26, 12.02, 32.83], [-0.01, 7.89, 33.54], [1.26, 9.94, 34.29], [-0.0, 12.0, 35.0], [1.26, 7.86, 35.71], [-0.0, 9.91, 36.48], [1.26, 11.97, 37.17], [-0.0, 7.84, 37.87], [1.26, 9.89, 38.7], [0.0, 11.93, 39.32], [1.26, 7.81, 40.02], [2.53, 8.51, 2.02], [3.8, 6.55, 2.94], [2.53, 10.66, 3.24], [3.8, 8.68, 4.2], [2.53, 6.62, 5.01], [3.8, 10.74, 5.55], [2.53, 8.7, 6.37], [3.8, 6.62, 7.13], [2.53, 10.75, 7.78], [3.8, 8.69, 8.55], [2.53, 6.62, 9.28], [3.79, 10.74, 9.98], [2.53, 8.68, 10.73], [3.79, 6.61, 11.45], [2.53, 10.73, 12.16], [3.79, 8.67, 12.91], [2.53, 6.6, 13.63], [3.8, 10.72, 14.35], [2.52, 8.65, 15.09], [3.78, 6.58, 15.8], [2.53, 10.71, 16.5], [3.76, 8.64, 17.26], [2.53, 6.58, 17.99], [3.78, 10.67, 18.67], [2.48, 8.69, 19.55], [3.79, 6.62, 20.13], [3.78, 10.13, 21.1], [3.89, 8.11, 22.48], [2.48, 12.02, 22.05], [2.52, 10.04, 23.37], [3.77, 12.12, 24.17], [2.53, 8.0, 24.75], [3.76, 10.04, 25.6], [2.52, 12.12, 26.32], [3.78, 7.97, 27.0], [2.51, 10.03, 27.76], [3.78, 12.08, 28.49], [2.52, 7.94, 29.19], [3.78, 10.0, 29.94], [2.52, 12.05, 30.66], [3.78, 7.92, 31.37], [2.52, 9.97, 32.11], [3.79, 12.02, 32.83], [2.52, 7.89, 33.54], [3.79, 9.94, 34.29], [2.52, 12.0, 35.0], [3.79, 7.86, 35.71], [2.52, 9.91, 36.48], [3.79, 11.97, 37.17], [2.53, 7.84, 37.87], [3.79, 9.89, 38.7], [2.53, 11.93, 39.32], [3.79, 7.81, 40.02], [-1.41, 8.2, 22.12]]}, "notes_on_the_results": {"doubts": ["For Bi in place of Cu, with one Cu vacancy, at the boundary: at its highest point along [11-1] the two sides have sheared by 0.6 Å, which one defect couldn't do to a wide boundary, so that barrier may depend on the cell's width.", "For Bi as an interstitial, or on a site beside an interstitial Cu atom, at the boundary: at its highest point along [11-1] the two sides have sheared by 0.4 Å, which one defect couldn't do to a wide boundary, so that barrier may depend on the cell's width.", "For Bi as an interstitial, or on a site beside an interstitial Cu atom, at the boundary: its highest hop along [11-1] moves 4 atoms at once, by 6.1 Å in all, in a cell only 8.0 Å wide, so its barrier may depend on that width."]}, "run_times": ["search for forms and paths on the learned potential PET-MAD, 27 runs (107 to 233 atoms): 2 to 3,515 s each on 8 vCPUs (AMD EPYC, AMD EPYC 9755, Intel Xeon).", "search for forms and paths on the learned potential PET-MAD, 2 runs (231 to 233 atoms): 4,267 to 10,622 s each on 16 vCPUs (Intel Xeon).", "force constants on the learned potential PET-MAD, from which DFT's optimiser starts, 31 runs (231 to 233 atoms): 95 to 655 s each on 8 vCPUs (AMD EPYC, Intel Xeon).", "r²SCAN relaxations of forms, paths and saddles in the DFT code, 34 runs (231 to 233 atoms): 15 to 199 s each on one H100.", "r²SCAN single point, with a search for lower electronic states, in the DFT code, 26 runs (231 to 233 atoms): 105 to 148 s each on one H100.", "PBEsol stresses of the perfect crystal, for its lattice, in the DFT code (1 atoms): 4 s on 16 vCPUs (AMD EPYC).", "PBEsol single point, with a search for lower electronic states, in the DFT code, 9 runs (231 to 233 atoms): 44 to 56 s each on one H100.", "RPBE stresses of the perfect crystal, for its lattice, in the DFT code (1 atoms): 5 s on 16 vCPUs (AMD EPYC).", "RPBE single point, with a search for lower electronic states, in the DFT code, 9 runs (231 to 233 atoms): 45 to 70 s each on one H100.", "r²SCAN single point, with a search for lower electronic states, in the DFT code (232 atoms): 110 s on one H200.", "PBEsol single point, with a search for lower electronic states, in the DFT code (232 atoms): 45 s on one H200.", "RPBE single point, with a search for lower electronic states, in the DFT code (232 atoms): 41 s on one H200.", "r²SCAN relaxations of forms, paths and saddles in the DFT code, 5 runs (107 to 108 atoms): 104 to 259 s each on 8 vCPUs (AMD EPYC).", "r²SCAN single point, with a search for lower electronic states, in the DFT code, 6 runs (107 to 108 atoms): 341 to 371 s each on 16 vCPUs (AMD EPYC).", "PBEsol single point, with a search for lower electronic states, in the DFT code, 4 runs (107 to 108 atoms): 309 to 515 s each on 8 vCPUs (AMD EPYC).", "RPBE single point, with a search for lower electronic states, in the DFT code, 4 runs (107 to 108 atoms): 333 to 407 s each on 8 vCPUs (AMD EPYC)."]}